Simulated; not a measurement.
{"formula": "MgZnNi4O8", "space_group": "C2/m", "property": "magnetic ground state among collinear orders", "method": {"name": "r²SCAN+U (U = 2.4 eV on Ni)", "program": "dft", "known_error": "On oxides and halides with a U in our tests, it told rightly whether a magnet has a net moment or is an antiferromagnet in 158 of 184, missed measured ordered moments by 0.3 μB on average, and gave an order to 10 of 11 that really have none. Its competing phases and elements may have used any of our builds. Put on one zero, their energies agreed within 0.13 meV per atom in nine of ten, but about one magnetic run in fifty ended in another state."}, "notes": ["The moments are spins alone, and a site's is that within a sphere whose radius is about 0.4 of its atom's shortest bond.", "A label such as Ni1 counts that element's sites, in the structure's order.", "In our tests on oxides of divalent Mn or Ni, the gap in r²SCAN with a U was mostly too narrow, by up to 1.8 eV."], "caution": "Some of these results are doubtful; see the notes after them.", "values": {"magnetic_order": "antiferromagnetic", "kind_of_order_is_decided_in_this_method": true, "net_moment_μB_per_formula_unit": 0.0, "site_moments_μB": {"Ni1": [1.68, -1.68], "Ni2": [1.7, -1.7], "O1": [0.05, -0.05], "O2": [0.05, -0.05], "O3": [0.09, -0.09]}, "list_of_orders": [{"order": "the ground state's order (spins opposed in none of the Ni1–Ni2 pairs at 2.86 Å, all at 5.07 Å, none at 5.13 Å and all of the Ni1–Ni1 pairs at 5.96 Å)", "energy_meV_per_magnetic_atom": -7.1}, {"order": "spins opposed in none of the Ni1–Ni2 pairs at 2.86 Å, all at 5.07 Å, all at 5.13 Å and none of the Ni1–Ni1 pairs at 5.96 Å", "energy_meV_per_magnetic_atom": -6.7}, {"order": "spins opposed in half of the Ni1–Ni2 pairs at 2.86 Å, half at 5.07 Å, half at 5.13 Å and all of the Ni1–Ni1 pairs at 5.96 Å", "energy_meV_per_magnetic_atom": -4.2}, {"order": "spins opposed in all of the Ni1–Ni2 pairs at 2.86 Å, none at 5.07 Å, all at 5.13 Å and all of the Ni1–Ni1 pairs at 5.96 Å", "energy_meV_per_magnetic_atom": -2.5}, {"order": "parallel spins", "energy_meV_per_magnetic_atom": 0}]}, "structure": {"cell": {"a": 10.135, "b": 5.729, "c": 5.957, "beta": 125.31}, "sites": [["Mg", "2a", 0, 0, 0], ["Zn", "2b", 0, 0.5, 0], ["Ni", "2c", 0, 0, 0.5], ["Ni", "2d", 0, 0.5, 0.5], ["Ni", "4f", 0.25, 0.25, 0.5], ["O", "4i", 0.247, 0, 0.702], ["O", "4i", 0.2517, 0, 0.2954], ["O", "8j", 0.0242, 0.2489, 0.2744]], "relaxed_in": "r²SCAN+U (U = 2.4 eV on Ni)", "starting_structure": "a calculated one from the Materials Project"}, "ground_state": {"method": "r²SCAN+U", "program": "dft", "energy_above_hull_meV_per_atom": 41}, "notes_on_the_results": {"notes": ["By their coarse meshes of k-points, the list's energies can be several meV off.", "Spins are parallel out to 2.86 Å, and opposed in all of the Ni1–Ni2 pairs at 5.07 Å and in none at 5.13 Å.", "This is the lowest state found from 11 collinear starts. The list's distances and energies, per magnetic atom, are from rougher runs with fewer k-points, on the structure relaxed from parallel spins. With the full k-points, and relaxed only where that promised a gain, this state lies 7.1 meV per magnetic atom below parallel spins. Relaxing this order promised next to no gain, so its structure is the one to which the parallel start relaxed. The list leaves out further states, from −3.0 up. The atoms that count as magnetic here are half of the Ni."]}}